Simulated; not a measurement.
{"material": "amorphous Si₀.₆Ho₀.₄O₁.₈ on 4H-SiC", "family": "amorphous insulators on GaN and silicon carbide", "design": {"channel": "4H-SiC", "host": "Si", "guest": "Ho", "share": 0.4, "nitrogen": 0}, "what": "one cell of amorphous Si₀.₆Ho₀.₄O₁.₈", "formula": "Ho16O72Si24", "method": "Quenched from the melt with the learned potential PET-MAD, which also gave the vibrations, and relaxed with its cell in r²SCAN (our DFT code). The gap with vibrations is from one snapshot, so its difference from the gap at rest is noisy. A gap is at Γ. It passes over one filled level for every 20 anions, and up to as many empty ones that are spread over fewer than ten atoms. The optical permittivity is from r²SCAN in VASP.", "check_against_measurements": {"summary": "Barriers for holes were compared with 18 photoemission values from three groups, mostly of simple oxides on GaN. A change of insulator within one group's values was 0.63 eV off, against 1.03 eV for predicting no change, but among the metal oxides alone it was hardly better than predicting no change. Barriers for electrons failed the same check (1.6 eV off, no better than no change), and oxynitrides, the interface's own dipole and the other properties are unchecked.", "properties": {"barrier for holes": {"bar": "missed, with an error in a change of 0.63 eV, where 0.5 was allowed and predicting no change gives 1.03", "least_change_taken_as_resolved": "0.65 eV"}}, "failed": {"barrier for electrons": "an error in a change of 1.63 eV, against a bar of 0.50 and 1.60 for predicting no change"}}, "known_limit": "Against 12 measured cases on GaN and SiC, ten of this method's conduction edges were within about 0.8 eV, as often high as low. MgO's was about 3 eV too low, and that of an oxide of Al and Ti 1.5 eV too high. So a change in the barrier for electrons between insulators was no better than predicting none. Where our DFT code holds a lanthanide's 4f shell in the core, it uses pslibrary's PAW files with an added f projector. That projector was set by agreement with VASP, so a repeat in VASP isn't wholly independent.", "caveats": ["The learned potential treated Ho as Y. DFT has Ho with its 4f shell in the core, so the edges leave out any 4f levels.", "By our own rule, a cell is partly crystallised if its cations' strongest Bragg peak is over half a perfect crystal's. Glassy ones have 0.15 to 0.4 of it, and some lie between.", "The hybrid's gaps of these glasses can miss those of real films by about 2 eV either way. Silica's is 9.9 eV against a measured 8.9 (Afanas'ev and Stesmans, 2000), and MgO's barriers on GaN are 2.3 eV for holes and 0.1 for electrons, against a measured 1.2 and 2.8 (Supardan and colleagues, 2019)."], "quench_ps": 13.8, "partly_crystallised": false, "density_g_cm3": 4.809, "optical_permittivity_zz": 2.822, "gap_ev": {"r2scan": 4.745, "hse06": 5.827, "dielectric_dependent_pbe0": 7.591, "dielectric_dependent_pbe0_with_vibrations": 7.074}, "cations": {"Ho": {"anions_around": 6.375, "median_bond_angstrom": 2.316}, "Si": {"anions_around": 4.0, "median_bond_angstrom": 1.627}}, "largest_force_left_ev_angstrom": 0.026, "structure_from_learned_potential": {"lattice_angstrom": [[11.604, 0.0, 0.0], [0.0, 11.604, 0.0], [0.0, 0.0, 11.604]], "sites_fractional": [["Si", 0.1154, 0.3086, 0.2509], ["Ho", 0.1232, 0.133, 0.9901], ["O", 0.7896, 0.9507, 0.9885], ["Si", 0.4769, 0.5868, 0.5493], ["O", 0.2714, 0.5824, 0.9438], ["O", 0.7771, 0.4046, 0.3483], ["Si", 0.0129, 0.2192, 0.7076], ["Si", 0.6752, 0.8708, 0.9536], ["Si", 0.6018, 0.0192, 0.7309], ["O", 0.2414, 0.804, 0.8919], ["Si", 0.6676, 0.4055, 0.2673], ["O", 0.0393, 0.2899, 0.5961], ["O", 0.8919, 0.7085, 0.1292], ["O", 0.4853, 0.0868, 0.7461], ["O", 0.3585, 0.2639, 0.2409], ["O", 0.172, 0.9534, 0.0711], ["O", 0.9739, 0.0868, 0.6549], ["O", 0.1385, 0.227, 0.3596], ["O", 0.6864, 0.3078, 0.1706], ["Si", 0.709, 0.9161, 0.5168], ["O", 0.4509, 0.9938, 0.3743], ["O", 0.0615, 0.9474, 0.502], ["O", 0.244, 0.8071, 0.4903], ["Si", 0.1431, 0.9392, 0.2066], ["O", 0.7207, 0.7818, 0.4872], ["Si", 0.9629, 0.5967, 0.4604], ["O", 0.8804, 0.9021, 0.3218], ["O", 0.8329, 0.081, 0.1872], ["O", 0.7798, 0.2437, 0.5544], ["O", 0.0413, 0.0329, 0.2268], ["O", 0.1156, 0.2004, 0.7986], ["Si", 0.523, 0.7877, 0.132], ["Si", 0.5654, 0.0732, 0.3694], ["Ho", 0.8821, 0.6656, 0.9098], ["O", 0.557, 0.4017, 0.346], ["O", 0.2158, 0.4735, 0.5991], ["Si", 0.1782, 0.674, 0.9056], ["Si", 0.9506, 0.0246, 0.5282], ["O", 0.0671, 0.5876, 0.1879], ["Ho", 0.6136, 0.3529, 0.5251], ["Ho", 0.7532, 0.4108, 0.8813], ["Si", 0.5659, 0.5351, 0.0811], ["O", 0.3881, 0.6431, 0.6383], ["O", 0.8041, 0.5503, 0.7844], ["O", 0.2585, 0.0156, 0.8478], ["O", 0.9222, 0.1026, 0.4119], ["Ho", 0.771, 0.7639, 0.2982], ["O", 0.3046, 0.3069, 0.0025], ["O", 0.5609, 0.8903, 0.0373], ["Si", 0.6176, 0.1941, 0.1281], ["Ho", 0.3892, 0.4699, 0.3049], ["O", 0.7236, 0.0983, 0.7345], ["O", 0.6331, 0.9268, 0.8326], ["O", 0.0909, 0.8073, 0.2154], ["Ho", 0.3745, 0.8086, 0.3498], ["Ho", 0.3503, 0.9402, 0.0096], ["O", 0.0462, 0.9369, 0.859], ["Ho", 0.3847, 0.4421, 0.9169], ["Si", 0.1733, 0.907, 0.8188], ["O", 0.588, 0.4747, 0.9572], ["Ho", 0.8781, 0.9594, 0.7892], ["O", 0.9309, 0.1183, 0.9753], ["O", 0.0722, 0.7041, 0.0002], ["O", 0.9891, 0.3693, 0.273], ["O", 0.8827, 0.257, 0.7655], ["O", 0.9771, 0.693, 0.5581], ["O", 0.8981, 0.4921, 0.5258], ["O", 0.6124, 0.5567, 0.5792], ["O", 0.5356, 0.6687, 0.0633], ["O", 0.8356, 0.9558, 0.5701], ["Si", 0.3195, 0.3867, 0.6105], ["Ho", 0.3034, 0.1379, 0.392], ["O", 0.3893, 0.8198, 0.1529], ["O", 0.5913, 0.1073, 0.2326], ["O", 0.6128, 0.9423, 0.6147], ["O", 0.5457, 0.186, 0.4483], ["O", 0.1998, 0.4288, 0.2695], ["Si", 0.1589, 0.5626, 0.2913], ["O", 0.325, 0.1039, 0.0781], ["Ho", 0.9308, 0.318, 0.4506], ["Ho", 0.1895, 0.6535, 0.616], ["O", 0.7184, 0.7435, 0.9565], ["Ho", 0.3116, 0.1545, 0.7141], ["O", 0.8494, 0.7857, 0.76], ["Ho", 0.8855, 0.501, 0.1879], ["O", 0.7023, 0.149, 0.0248], ["O", 0.6784, 0.9958, 0.4067], ["O", 0.2627, 0.036, 0.5621], ["O", 0.6711, 0.5242, 0.1822], ["Si", 0.7632, 0.2287, 0.6911], ["O", 0.6653, 0.3201, 0.7257], ["O", 0.4506, 0.4757, 0.1294], ["Si", 0.8221, 0.0784, 0.0468], ["O", 0.2755, 0.6331, 0.288], ["O", 0.0955, 0.5721, 0.4154], ["O", 0.3107, 0.259, 0.5515], ["O", 0.2417, 0.9594, 0.3006], ["Si", 0.1901, 0.9182, 0.5529], ["O", 0.5037, 0.2356, 0.0628], ["O", 0.4313, 0.4425, 0.5356], ["Ho", 0.794, 0.6512, 0.6306], ["O", 0.3572, 0.3532, 0.744], ["O", 0.5905, 0.7915, 0.2505], ["Si", 0.9168, 0.0278, 0.2863], ["O", 0.8858, 0.6255, 0.3463], ["O", 0.1746, 0.866, 0.6847], ["O", 0.1081, 0.6492, 0.7902], ["Si", 0.0304, 0.7144, 0.1342], ["O", 0.1162, 0.2546, 0.1256], ["O", 0.8633, 0.4917, 0.0059], ["Si", 0.3673, 0.2336, 0.1039], ["O", 0.4577, 0.6348, 0.4183]]}, "structure_after_r2scan": {"lattice_angstrom": [[11.868, 0.018, -0.314], [0.018, 11.501, -0.252], [-0.314, -0.252, 11.309]], "sites_fractional": [["Si", 0.1154, 0.3121, 0.2559], ["Ho", 0.09, 0.1267, 0.0035], ["O", 0.7627, 0.9298, 0.0712], ["Si", 0.4734, 0.591, 0.5567], ["O", 0.2699, 0.5932, 0.9553], ["O", 0.7886, 0.3748, 0.2963], ["Si", 0.9976, 0.2328, 0.7257], ["Si", 0.675, 0.867, 0.9694], ["Si", 0.6258, 0.0032, 0.7322], ["O", 0.2442, 0.8156, 0.8987], ["Si", 0.663, 0.4029, 0.2515], ["O", 0.0218, 0.3044, 0.6147], ["O", 0.9007, 0.7084, 0.1161], ["O", 0.5065, 0.0629, 0.7367], ["O", 0.38, 0.2732, 0.2442], ["O", 0.1668, 0.9455, 0.0715], ["O", 0.9715, 0.0964, 0.6636], ["O", 0.1611, 0.2143, 0.3402], ["O", 0.6129, 0.3073, 0.1534], ["Si", 0.7261, 0.904, 0.5165], ["O", 0.4585, 0.9847, 0.3697], ["O", 0.0723, 0.9579, 0.5047], ["O", 0.2455, 0.805, 0.4829], ["Si", 0.1415, 0.9361, 0.2085], ["O", 0.736, 0.7743, 0.4627], ["Si", 0.9629, 0.6071, 0.45], ["O", 0.8742, 0.9158, 0.3167], ["O", 0.8454, 0.1144, 0.1976], ["O", 0.766, 0.258, 0.5463], ["O", 0.0393, 0.0296, 0.225], ["O", 0.0817, 0.217, 0.8369], ["Si", 0.5169, 0.7888, 0.1187], ["Si", 0.5672, 0.0687, 0.3784], ["Ho", 0.8765, 0.6627, 0.9116], ["O", 0.5785, 0.4245, 0.3548], ["O", 0.2162, 0.47, 0.5932], ["Si", 0.1823, 0.6843, 0.9046], ["Si", 0.9595, 0.0265, 0.5342], ["O", 0.0709, 0.5804, 0.1807], ["Ho", 0.5951, 0.3556, 0.5324], ["Ho", 0.7383, 0.419, 0.869], ["Si", 0.5646, 0.5381, 0.0751], ["O", 0.3851, 0.6436, 0.6464], ["O", 0.7985, 0.5495, 0.7725], ["O", 0.2734, 0.0262, 0.8465], ["O", 0.9317, 0.1113, 0.4219], ["Ho", 0.7805, 0.7684, 0.2658], ["O", 0.3357, 0.3131, 0.0008], ["O", 0.5462, 0.8851, 0.0175], ["Si", 0.5955, 0.1698, 0.1288], ["Ho", 0.3974, 0.4722, 0.3041], ["O", 0.7325, 0.0925, 0.7129], ["O", 0.6808, 0.9461, 0.8531], ["O", 0.0932, 0.8035, 0.221], ["Ho", 0.3722, 0.8045, 0.3478], ["Ho", 0.3432, 0.9667, 0.0291], ["O", 0.0613, 0.9568, 0.8502], ["Ho", 0.3815, 0.4574, 0.9146], ["Si", 0.185, 0.9178, 0.8174], ["O", 0.5772, 0.4699, 0.9479], ["Ho", 0.8879, 0.9615, 0.789], ["O", 0.8978, 0.0723, 0.9691], ["O", 0.0726, 0.7055, 0.9922], ["O", 0.0047, 0.3794, 0.3054], ["O", 0.8648, 0.2672, 0.7693], ["O", 0.9743, 0.7043, 0.5541], ["O", 0.8914, 0.5059, 0.5112], ["O", 0.6039, 0.5561, 0.5922], ["O", 0.527, 0.6677, 0.0435], ["O", 0.8542, 0.9455, 0.5686], ["Si", 0.3196, 0.3853, 0.6065], ["Ho", 0.3179, 0.1353, 0.3894], ["O", 0.3904, 0.825, 0.1503], ["O", 0.6087, 0.0982, 0.2467], ["O", 0.6456, 0.9014, 0.6303], ["O", 0.5296, 0.1863, 0.4509], ["O", 0.207, 0.4272, 0.2753], ["Si", 0.1626, 0.5619, 0.2925], ["O", 0.2664, 0.127, 0.0954], ["Ho", 0.917, 0.3254, 0.4579], ["Ho", 0.1949, 0.6547, 0.6079], ["O", 0.7158, 0.7379, 0.9534], ["Ho", 0.3467, 0.1475, 0.7141], ["O", 0.8602, 0.783, 0.7666], ["Ho", 0.8949, 0.4838, 0.1838], ["O", 0.6888, 0.1374, 0.032], ["O", 0.6791, 0.0055, 0.435], ["O", 0.2805, 0.0328, 0.5625], ["O", 0.6753, 0.5228, 0.1707], ["Si", 0.7538, 0.228, 0.6828], ["O", 0.6488, 0.3069, 0.7224], ["O", 0.4548, 0.4886, 0.132], ["Si", 0.8039, 0.0656, 0.065], ["O", 0.2766, 0.6324, 0.2884], ["O", 0.0971, 0.5862, 0.4147], ["O", 0.3158, 0.2524, 0.5517], ["O", 0.2448, 0.9596, 0.3029], ["Si", 0.2001, 0.92, 0.5499], ["O", 0.4702, 0.1427, 0.0676], ["O", 0.4229, 0.4448, 0.5277], ["Ho", 0.7991, 0.6555, 0.6229], ["O", 0.3664, 0.3558, 0.7424], ["O", 0.6007, 0.7909, 0.2324], ["Si", 0.9215, 0.0388, 0.2897], ["O", 0.89, 0.6258, 0.3265], ["O", 0.1873, 0.868, 0.6817], ["O", 0.1242, 0.6542, 0.7777], ["Si", 0.036, 0.7087, 0.1293], ["O", 0.0817, 0.2788, 0.1196], ["O", 0.8568, 0.4857, 0.9994], ["Si", 0.3591, 0.2291, 0.107], ["O", 0.4575, 0.6428, 0.4253]]}, "run_times": ["r²SCAN and HSE06 on the channel's crystal in our DFT code (8 atoms): 8 s on 16 vCPUs (Intel Xeon).", "melt, quench and vibrations of the glass with PET-MAD, 6 runs (112 atoms): 2,403 to 2,603 s each on 4 vCPUs (AMD EPYC).", "r²SCAN relaxation of the glass in our DFT code, 6 runs (112 atoms): 119 to 552 s each on 16 vCPUs (AMD EPYC, Intel Xeon).", "levels of the glass in our DFT code, once with HSE06 and twice with dielectric-dependent PBE0, 6 runs (112 atoms): 223 to 451 s each on 16 vCPUs (AMD EPYC, Intel Xeon).", "melt and quench of the insulator on the channel with PET-MAD, 10 runs (278 atoms): 1,169 to 2,249 s each on 16 vCPUs (AMD EPYC).", "r²SCAN relaxation of the stack in our DFT code, 10 runs (374 atoms): 228 to 746 s each on 16 vCPUs (Intel Xeon)."]}